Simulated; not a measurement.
{"material": "amorphous SiO₂/largely crystalline HfO₂ with an oxide layer of 75% Y and 25% Lu", "family": "dipole layers between amorphous silica and largely crystalline hafnia", "design": {"dopant": "Y", "codopant": "Lu", "share": 25}, "added_cations_1e14_per_cm2": {"Lu": 1.81, "Y": 5.44}, "method": "Learned potentials made this structure. NEP89 quenched the two films, and PET-MAD relaxed them, and then, with every mass set to 25 u, melted the middle of the stack at 5000 K, held it at 3200 K for 4.5 ps, cooled it to 1400 K in 9 ps and then to 100 K, and relaxed it. r²SCAN at 500 eV (PAW, Γ point, dipole correction) then relaxed it for up to 12 steps, towards 0.12 eV/Å. Atoms tagged 0 stayed where the potentials put them, and those tagged 2 moved as one body. The undoped stacks' and crystalline oxides' values were calculated beforehand in the DFT code, with the same PAW files. A threshold shift is the vacuum step of a blank, which is the same stack with a layer of HfO₂, less this stack's.", "check_against_measurements": "This method missed its check: for six elements, differences between mean shifts were 0.32 V off, where 0.25 was allowed and predicting no change gives 0.44. That supports a large change's direction, and not its size. The other quantities are unchecked. No measured shift was compared for Lu. Measured with Y alone, in other stacks: −0.14 V for 0.1 nm of its oxide, and −0.22 V for 0.7 nm (Zheng et al., IEEE Transactions on Electron Devices, 2022).", "limits": "There is no silicon channel, gate metal or fixed charge, and the layer was put at the interface by hand. The potentials have no explicit long-range electrostatics. PET-MAD's energies favour large dipoles more than r²SCAN's do, so it probably exaggerates differences between layers. The slab's free faces can set its gap. The melt's height is fixed by an assumed volume for each oxide, which the added thickness mostly repeats.", "note": "This is one small glass. Its step scatters from glass to glass by 0.6 to 1.2 V, depending on the layer, so only the mean of many is a prediction. A state's shares are as the DFT code divides it among the atoms, and another division would give other shares.", "zero_of_the_shifts": "The blank only adds HfO₂ to HfO₂, which should shift nothing, yet its vacuum step lies 0.26 ± 0.05 V from that of the stack with no layer, for an unknown cause. So the zero of these shifts is unsure by about that much, and those from the blank were mostly more negative than the measured ones.", "threshold_shift_of_all_cells_V": {"mean": -0.288, "standard_error": 0.077, "cells": 128, "mean_from_the_stack_with_no_layer": -0.024}, "r2SCAN": {"vacuum_step_hafnia_less_silica_eV": -0.838, "slab_gap_eV": 4.232, "highest_filled_state_shares": {"Si": 0.0, "O": 0.94, "Hf": 0.05, "Lu": 0.0, "Y": 0.01}, "lowest_empty_state_shares": {"Si": 0.0, "O": 0.4, "Hf": 0.59, "Lu": 0.0, "Y": 0.0}, "threshold_shift_V": -1.184, "largest_force_left_eV_per_angstrom": 0.101, "dopants": {"Lu": {"effective_coordination_number": 5.05, "oxygen_bond_angstrom": 2.2, "share_of_its_oxygens_on_Si": 0.2, "share_of_its_oxygens_on_Hf": 0.8}, "Y": {"effective_coordination_number": 5.25, "oxygen_bond_angstrom": 2.272, "share_of_its_oxygens_on_Si": 0.54, "share_of_its_oxygens_on_Hf": 0.5}}, "Si_O_Si_bridges": 40, "oxygens_on_one_Si": 16, "O_O_bonds": 0}, "structure_from_the_learned_potentials": {"cell_angstrom": [10.5, 10.5, 29.0], "elements": "Si O Si O Si O Si Si O O O Si O Si O O O Si O O O O Si O Si O O O O Si O O O O O O Si Si Si Si Si O O O O O Si O O O O O O O O O Si O O O Si Si O O O Si O Si O O Si Si O O Hf Hf O O Hf O Hf O O O O Hf Hf O Hf O Hf O O Hf O O O O O Hf O Hf O O O O Hf O O O O Hf O O Hf O O Hf Hf O O Hf O Hf Hf O Hf O O O Hf O O O Hf O O O O O O Hf Hf O O O Lu Y O O O Y O O Y Y O O Y O O Y Lu O", "tags": "01010000111111011111110110011001001011101000011110000010000101001101001012122112212112211222111221112121111122121111221112221212122122122212122211111111111111111111", "positions_angstrom": [[3.743, 9.258, 7.151], [6.26, 2.094, 10.578], [0.996, 9.025, 6.31], [4.314, 3.912, 10.91], [5.669, 6.847, 7.317], [3.729, 0.395, 7.365], [1.188, 6.043, 5.99], [9.689, 3.949, 5.759], [7.695, 9.031, 12.945], [0.228, 6.696, 12.599], [10.34, 1.267, 16.871], [10.272, 2.406, 9.172], [1.185, 7.669, 10.237], [4.34, 4.486, 12.493], [6.398, 7.084, 8.742], [8.271, 5.804, 12.911], [3.692, 1.404, 10.561], [7.417, 4.667, 12.143], [10.468, 4.055, 9.554], [7.784, 10.405, 10.753], [9.083, 2.034, 10.256], [1.923, 3.4, 16.022], [3.985, 4.706, 6.112], [8.925, 1.04, 14.458], [2.079, 1.142, 10.557], [5.349, 4.508, 5.186], [6.988, 3.467, 7.019], [1.318, 2.018, 9.436], [2.014, 8.626, 12.58], [10.188, 5.199, 8.424], [9.614, 4.097, 7.386], [10.002, 9.117, 11.678], [8.946, 6.193, 8.709], [3.477, 3.138, 6.35], [10.444, 4.491, 13.929], [4.702, 2.614, 8.432], [7.594, 1.32, 10.005], [4.95, 6.336, 16.415], [4.752, 2.56, 10.088], [4.295, 1.884, 7.047], [10.251, 0.597, 15.346], [2.595, 9.152, 6.002], [4.532, 5.652, 7.362], [8.241, 4.316, 5.053], [0.747, 9.041, 7.92], [3.617, 5.932, 12.918], [9.676, 5.982, 13.682], [8.034, 7.781, 10.591], [8.151, 3.266, 12.399], [8.18, 1.117, 6.015], [0.695, 7.567, 5.643], [9.844, 1.242, 8.025], [0.072, 10.287, 5.821], [0.232, 5.026, 5.172], [1.822, 10.115, 10.144], [2.716, 5.594, 5.586], [6.854, 4.629, 5.868], [5.634, 1.477, 6.235], [7.288, 1.22, 8.426], [10.424, 9.506, 15.615], [9.772, 1.103, 6.373], [8.372, 9.056, 11.512], [5.046, 8.304, 6.814], [3.22, 8.6, 8.544], [7.294, 5.224, 10.573], [7.646, 6.535, 9.666], [6.85, 6.189, 6.378], [1.734, 8.814, 9.209], [0.929, 5.877, 7.601], [10.278, 2.436, 5.575], [0.725, 8.032, 11.801], [7.044, 1.832, 6.93], [9.656, 7.79, 20.221], [3.069, 3.05, 21.934], [3.442, 8.117, 13.868], [1.82, 6.542, 23.52], [5.923, 4.796, 23.944], [6.787, 8.347, 20.142], [3.504, 10.21, 19.666], [0.674, 4.793, 23.947], [1.821, 3.044, 23.52], [3.499, 2.962, 18.457], [8.318, 3.044, 21.934], [5.844, 3.477, 17.509], [0.213, 5.34, 17.301], [9.732, 8.292, 22.416], [7.07, 3.044, 23.521], [0.062, 8.335, 17.828], [5.417, 3.126, 19.456], [0.676, 8.293, 23.941], [4.483, 8.296, 22.416], [5.597, 10.046, 22.131], [4.417, 4.681, 20.332], [0.238, 3.396, 17.058], [4.891, 6.322, 18.066], [0.676, 1.295, 23.943], [8.317, 6.547, 21.934], [6.522, 6.033, 16.072], [4.363, 1.505, 20.361], [7.302, 4.886, 17.502], [3.116, 4.798, 23.892], [7.889, 6.793, 19.997], [0.346, 6.541, 22.131], [2.722, 9.613, 15.181], [2.011, 7.113, 15.091], [8.395, 6.571, 18.063], [7.154, 10.277, 19.729], [3.939, 8.296, 20.274], [0.348, 3.045, 22.13], [3.067, 10.044, 21.933], [2.179, 7.122, 18.24], [9.733, 4.792, 22.417], [1.832, 5.136, 19.798], [9.488, 1.244, 20.28], [1.655, 8.45, 16.552], [1.49, 1.507, 12.006], [8.367, 1.298, 23.892], [1.819, 10.043, 23.517], [0.331, 6.422, 18.917], [1.819, 0.935, 19.774], [0.913, 1.335, 14.488], [9.733, 1.295, 22.416], [5.925, 1.294, 23.946], [7.069, 6.545, 23.519], [8.798, 3.094, 19.741], [3.118, 8.294, 23.891], [3.501, 6.424, 19.586], [3.117, 1.296, 23.886], [7.037, 1.933, 19.701], [8.364, 4.796, 23.889], [4.483, 4.796, 22.417], [9.56, 4.956, 20.258], [8.368, 8.295, 23.892], [8.317, 10.046, 21.935], [2.224, 2.981, 19.942], [5.597, 3.045, 22.132], [3.068, 6.545, 21.934], [5.926, 8.297, 23.943], [5.363, 10.285, 18.683], [0.344, 10.044, 22.13], [7.052, 4.678, 19.536], [4.485, 1.294, 22.415], [7.071, 10.045, 23.521], [5.596, 6.547, 22.129], [4.514, 7.758, 15.768], [4.629, 9.716, 13.475], [4.031, 3.108, 16.371], [2.138, 5.028, 14.485], [3.539, 3.405, 13.457], [4.572, 1.291, 15.414], [8.689, 3.463, 17.641], [6.764, 0.025, 14.019], [8.419, 9.956, 18.35], [0.416, 2.984, 18.964], [8.624, 8.238, 16.436], [10.037, 2.409, 12.938], [2.757, 9.744, 17.834], [4.026, 5.159, 15.799], [2.992, 0.927, 13.796], [5.924, 4.622, 12.792], [6.86, 9.532, 15.844], [4.76, 9.878, 16.534], [10.471, 0.065, 18.727], [9.437, 6.795, 15.031]]}, "structure_after_r2SCAN": {"cell_angstrom": [10.5, 10.5, 29.0], "elements": "Si O Si O Si O Si Si O O O Si O Si O O O Si O O O O Si O Si O O O O Si O O O O O O Si Si Si Si Si O O O O O Si O O O O O O O O O Si O O O Si Si O O O Si O Si O O Si Si O O Hf Hf O O Hf O Hf O O O O Hf Hf O Hf O Hf O O Hf O O O O O Hf O Hf O O O O Hf O O O O Hf O O Hf O O Hf Hf O O Hf O Hf Hf O Hf O O O Hf O O O Hf O O O O O O Hf Hf O O O Lu Y O O O Y O O Y Y O O Y O O Y Lu O", "tags": "01010000111111011111110110011001001011101000011110000010000101001101001012122112212112211222111221112121111122121111221112221212122122122212122211111111111111111111", "positions_angstrom": [[3.743, 9.258, 7.151], [6.274, 2.141, 10.559], [0.996, 9.025, 6.31], [4.373, 4.022, 10.778], [5.669, 6.847, 7.317], [3.729, 0.395, 7.365], [1.188, 6.043, 5.99], [9.689, 3.949, 5.759], [7.744, 9.035, 12.942], [0.288, 6.742, 12.499], [10.383, 1.327, 16.556], [10.301, 2.442, 9.108], [1.191, 7.712, 10.186], [4.364, 4.629, 12.338], [6.398, 7.084, 8.742], [8.303, 5.876, 12.769], [3.704, 1.487, 10.562], [7.406, 4.728, 12.076], [10.477, 4.076, 9.565], [7.766, 10.487, 10.827], [9.122, 2.06, 10.216], [2.011, 3.499, 15.665], [3.985, 4.706, 6.112], [8.957, 1.132, 14.177], [2.093, 1.257, 10.371], [5.349, 4.508, 5.186], [6.988, 3.467, 7.019], [1.396, 2.104, 9.181], [2.025, 8.788, 12.41], [10.188, 5.199, 8.424], [9.614, 4.097, 7.386], [10.009, 9.175, 11.592], [8.946, 6.193, 8.709], [3.477, 3.138, 6.35], [10.423, 4.546, 13.807], [4.702, 2.614, 8.432], [7.611, 1.365, 10.003], [5.035, 6.484, 16.05], [4.782, 2.62, 10.064], [4.295, 1.884, 7.047], [10.291, 0.679, 15.036], [2.595, 9.152, 6.002], [4.532, 5.652, 7.362], [8.241, 4.316, 5.053], [0.747, 9.041, 7.92], [3.652, 6.092, 12.648], [9.694, 6.045, 13.552], [8.031, 7.854, 10.531], [8.092, 3.311, 12.323], [8.18, 1.117, 6.015], [0.695, 7.567, 5.643], [9.844, 1.242, 8.025], [0.072, 10.287, 5.821], [0.232, 5.026, 5.172], [1.84, 10.217, 10.028], [2.716, 5.594, 5.586], [6.854, 4.629, 5.868], [5.634, 1.477, 6.235], [7.288, 1.22, 8.426], [10.474, 9.59, 15.235], [9.772, 1.103, 6.373], [8.383, 9.087, 11.501], [5.046, 8.304, 6.814], [3.22, 8.6, 8.544], [7.273, 5.256, 10.511], [7.656, 6.575, 9.649], [6.85, 6.189, 6.378], [1.745, 8.857, 9.188], [0.929, 5.877, 7.601], [10.278, 2.436, 5.575], [0.738, 8.11, 11.73], [7.044, 1.832, 6.93], [9.696, 7.941, 19.814], [3.116, 3.187, 21.492], [3.554, 8.231, 13.564], [1.868, 6.678, 23.078], [5.971, 4.933, 23.502], [6.832, 8.491, 19.739], [3.56, 10.35, 19.278], [0.721, 4.929, 23.505], [1.868, 3.181, 23.078], [3.588, 3.066, 17.987], [8.366, 3.18, 21.493], [5.93, 3.632, 17.043], [0.306, 5.422, 16.893], [9.779, 8.429, 21.974], [7.118, 3.181, 23.079], [0.106, 8.449, 17.469], [5.488, 3.267, 18.99], [0.723, 8.429, 23.499], [4.53, 8.433, 21.974], [5.645, 10.182, 21.689], [4.479, 4.804, 19.887], [0.295, 3.48, 16.63], [5.002, 6.478, 17.693], [0.723, 1.431, 23.501], [8.365, 6.684, 21.492], [6.585, 6.175, 15.65], [4.403, 1.676, 19.928], [7.403, 5.023, 17.055], [3.164, 4.934, 23.451], [7.924, 6.94, 19.566], [0.394, 6.677, 21.689], [2.822, 9.759, 14.868], [2.094, 7.263, 14.784], [8.462, 6.712, 17.651], [7.228, 10.421, 19.335], [3.989, 8.427, 19.846], [0.396, 3.181, 21.688], [3.114, 10.18, 21.491], [2.241, 7.24, 17.828], [9.78, 4.929, 21.975], [1.905, 5.255, 19.37], [9.53, 1.366, 19.851], [1.694, 8.587, 16.206], [1.426, 1.692, 11.75], [8.415, 1.434, 23.45], [1.866, 10.179, 23.076], [0.381, 6.512, 18.502], [1.873, 1.075, 19.392], [0.952, 1.432, 14.203], [9.78, 1.432, 21.975], [5.972, 1.431, 23.504], [7.116, 6.682, 23.077], [8.869, 3.219, 19.295], [3.165, 8.431, 23.449], [3.555, 6.554, 19.17], [3.164, 1.433, 23.444], [7.097, 2.064, 19.247], [8.412, 4.932, 23.447], [4.53, 4.932, 21.975], [9.627, 5.094, 19.814], [8.415, 8.432, 23.451], [8.364, 10.183, 21.493], [2.314, 3.103, 19.492], [5.644, 3.182, 21.69], [3.115, 6.682, 21.492], [5.973, 8.434, 23.501], [5.411, 10.428, 18.316], [0.392, 10.18, 21.689], [7.136, 4.791, 19.084], [4.532, 1.431, 21.973], [7.118, 10.182, 23.08], [5.644, 6.683, 21.687], [4.612, 7.912, 15.412], [4.686, 9.824, 13.086], [4.138, 3.248, 15.887], [2.132, 5.196, 14.243], [3.551, 3.558, 13.286], [4.703, 1.388, 14.967], [8.759, 3.578, 17.19], [6.765, 0.232, 13.724], [8.473, 10.057, 17.957], [0.489, 3.111, 18.538], [8.619, 8.436, 16.093], [10.043, 2.521, 12.724], [2.752, 9.876, 17.494], [4.063, 5.338, 15.464], [3.031, 0.998, 13.463], [5.926, 4.728, 12.738], [6.86, 9.758, 15.546], [4.796, 10.029, 16.199], [10.557, 0.116, 18.387], [9.487, 6.878, 14.872]]}, "run_times": ["melt and quench of 2 cells with the learned potential PET-MAD, 64 runs (164 atoms): 2,551 to 5,134 s each on 4 vCPUs (AMD EPYC, Intel Xeon).", "r²SCAN relaxation, 128 runs (164 atoms): 140 to 786 s each on 16 vCPUs (AMD EPYC, Intel Xeon).", "HSE06 single point, 4 runs (164 atoms): 558 to 772 s each on 16 vCPUs (AMD EPYC)."]}